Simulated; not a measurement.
{"formula": "Cs2PuBr2Cl4", "space_group": "I4/mmm", "property": "effective masses", "method": {"name": "r²SCAN+rVV10 without spin–orbit coupling or phonons, as the bare bands' conductivity masses, averaged over each edge's carriers at 300 K", "program": "The DFT code and BoltzTraP2 26.3.1"}, "notes": ["A carrier's mass is the harmonic mean over directions.", "The distance to the next band is the least at one k-point, among the states within 0.1 eV of the edge.", "The moments are held in their order, which a real crystal may have lost at 300 K. Another order, even of nearly the same energy, can halve or double a heavy mass.", "Values are capped at 50 mₑ. A heavier mass is only rough, and the interpolation's noise can make it far too light.", "In reality an actinide's 5f bands are much changed by spin–orbit coupling and by correlation, which are left out, so the figures for any edge that is made of them are only a rough guide.", "The remaining notes are on the crystal's structure and ground state.", "A partly filled 5f shell has several states in r²SCAN, and a calculation can end in one that is up to 0.1 eV per atom above the lowest, with another gap and another ranking of the magnetic orders.", "r²SCAN puts the filled 5f levels of plutonium too high and the empty ones too low, so the real gap may be much wider than r²SCAN's, as it was by 1.5 to 2 eV in our tests of three dioxides.", "With spin–orbit coupling a gap in r²SCAN+rVV10 is usually too narrow, so it needn't be nearer the real one than the gap without.", "r²SCAN+rVV10 can choose the wrong magnetic order, or give one to a crystal that really has none."], "caution": "Some of these results are doubtful; see the notes after them.", "structure": {"cell": {"a": 7.557, "c": 10.524}, "sites": [["Cs", "4d", 0, 0.5, 0.25], ["Pu", "2a", 0, 0, 0], ["Br", "4e", 0, 0, 0.2607], ["Cl", "8h", 0.242, 0.242, 0]], "relaxed_in": "r²SCAN+rVV10", "starting_structure": "a calculated one from the Alexandria database"}, "values": {"electron_mass_mₑ": 33, "electron_masses_by_direction_mₑ": {"in the ab plane": 29, "along c": 47}, "electron_density_of_states_mass_mₑ": 16, "effective_density_of_conduction_states_at_300_K_per_cm3": 1.6e+21, "distance_to_the_next_conduction_band_of_its_spin_eV": 0.0, "hole_mass_mₑ": "over 50", "hole_masses_by_direction_mₑ": {"in the ab plane": "over 50", "along c": "over 50"}, "hole_density_of_states_mass_mₑ": 25, "effective_density_of_valence_states_at_300_K_per_cm3": 3.2e+21, "distance_to_the_next_valence_band_of_its_spin_eV": 0.45}, "ground_state": {"method": "r²SCAN+rVV10", "program": "dft", "energy_above_hull_meV_per_atom": 28, "magnetic_order": "antiferromagnetic"}, "notes_on_the_results": {"notes": ["Holes: 23000 mₑ in the ab plane and over 100000 along c, with a harmonic mean of 33000. Their density-of-states mass, with all bands and valleys, is 25.2 mₑ. At the edge's own wavevector, the next band of its spin lies 0.51 eV lower. Among the states within 0.1 eV of the edge, that vertical distance falls to about 0.45 eV.", "HSE06 puts a band edge in another valley, so the masses may differ from these.", "The gap of these bands, 0.89 eV, is well under HSE06's, 2.82, so their edges may be other states than the real ones, or have other shapes.", "The magnetic cell is twice as large as the crystal's primitive cell. That folds the bands, so the next band can be the same one, brought from another wavevector.", "The remaining notes are on the crystal's structure and ground state.", "The ground state's moments on plutonium are the spins alone, without the orbital moments that spin–orbit coupling brings. The real moments on plutonium, and their order, may be quite different, or they may vanish."], "on_the_method": {"known_error": "We have no test on magnets or on bands as narrow as its electrons' and holes', whose masses depend strongly on the functional, and whose real carriers often hop as small polarons."}}, "run_times": {"this_property": ["r²SCAN+rVV10 single point with band energies, 5 runs (18 atoms, 64 k-points, spin-polarised): from 39 s (bands at 1 k-point) to 3.1 min (bands at 320 k-points) on 16 vCPUs (Intel Xeon), summing to 7.9 min.", "BoltzTraP2, band interpolation and Boltzmann transport (18 atoms, 12 bands, 90 irreducible k-points): 3 s on 4 vCPUs (AMD EPYC).", "Together these used 2.1 vCPU-hours."]}}